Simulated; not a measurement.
{"formula": "Rb3MgGe2Br9", "space_group": "P-3m1", "property": "electric field gradients and quadrupole couplings", "method": {"name": "r²SCAN+rVV10", "program": "dft", "known_error": "In our tests on 74 crystals, 83 quadrupole couplings of various elements lay typically 10% from the measured ones, and within 25% four times in five, though small ones can be far off."}, "notes": ["The gradients are for atoms at rest. Vzz is the tensor's principal value of largest size. A coupling is the size of eQVzz/h, for the isotope's tabulated quadrupole moment Q (Stone, IAEA, INDC(NDS)-0833, 2021). A site's number counts its element's sites in the structure's order.", "The remaining notes are on the crystal's structure and ground state.", "The gap of a halide in r²SCAN+rVV10 is typically 25 to 35% too narrow, by our tests."], "structure": {"cell": {"a": 7.659, "c": 9.378}, "sites": [["Rb", "1a", 0, 0, 0], ["Rb", "2d", "1/3", "2/3", 0.3398], ["Mg", "1b", 0, 0, 0.5], ["Ge", "2d", "1/3", "2/3", 0.8323], ["Br", "3e", 0.5, 0, 0], ["Br", "6i", 0.1629, 0.8371, 0.663]], "relaxed_in": "r²SCAN+rVV10", "starting_structure": "a calculated one from the Alexandria database"}, "values": {"sites": {"Rb1": {"Vzz_1e21_V_per_m2": -0.31, "asymmetry": 0.0, "isotope": "87Rb", "quadrupole_coupling_size_MHz": 0.995, "highest_NQR_line_MHz": 0.497}, "Rb2": {"Vzz_1e21_V_per_m2": 0.153, "asymmetry": 0.0, "isotope": "87Rb", "quadrupole_coupling_size_MHz": 0.493, "highest_NQR_line_MHz": 0.247}, "Mg": {"Vzz_1e21_V_per_m2": 0.0}, "Ge": {"Vzz_1e21_V_per_m2": -0.021, "asymmetry": 0.0, "isotope": "73Ge", "quadrupole_coupling_size_MHz": 0.1, "highest_NQR_line_MHz": 0.017}, "Br1": {"Vzz_1e21_V_per_m2": 30.3, "asymmetry": 0.01, "Vzz_axis": "towards a neighbouring Ge", "isotope": "79Br", "quadrupole_coupling_size_MHz": 226, "highest_NQR_line_MHz": 113}, "Br2": {"Vzz_1e21_V_per_m2": 22.1, "asymmetry": 0.01, "Vzz_axis": "along its bonds to Ge and Mg", "isotope": "79Br", "quadrupole_coupling_size_MHz": 165, "highest_NQR_line_MHz": 82.6}}}, "ground_state": {"method": "r²SCAN+rVV10", "program": "dft", "energy_above_hull_meV_per_atom": 37, "magnetic_order": "none"}, "notes_on_the_results": {"notes": ["By Löwdin's projections, Br1's p orbital along the axis of Vzz holds 1.57 electrons, and the two across it 1.93 each on average; Br2's p orbital along the axis of Vzz holds 1.73 electrons, and the two across it 1.94 each on average. These counts move charge from anions to cations, so they compare only between sites with like neighbours, and to about 0.03 electron. In our tests such counts followed large changes of a gradient, but not always those of about 10%.", "At Mg, Vzz is under 0.005 in size, and is counted as zero."]}, "run_times": {"this_property": ["r²SCAN+rVV10 single point with electric field gradients (15 atoms, 100 k-points): 33 s on 4 vCPUs (Intel Xeon).", "r²SCAN+rVV10 single point (15 atoms, 100 k-points): 40 s on 4 vCPUs (Intel Xeon).", "Together these used 4.9 vCPU-minutes."]}}